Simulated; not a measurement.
{"formula": "Mg2Ag3In", "space_group": "C2/c", "property": "orbital make-up of the electronic states", "method": {"name": "r²SCAN, with Löwdin's projections of the states", "program": "our DFT code", "known_error": "In our tests on 61 crystals, our DFT code and VASP agreed within 0.05 eV on a centre and 1 point on a share nine times in ten, but another choice of orbitals often changes a share by 10 to 60% of itself, and typically moves a centre by 0.1 eV, or by 0.3 for an early metal's d and 0.7 for a metal's p."}, "notes": ["Our DFT code projects the states on free atoms' orbitals, made orthogonal by Löwdin's method, and our own script averages over energy, so counts and shares are approximate.", "A shell's centre is the mean energy of the middle 80% of its filled states, over all its element's atoms, and its marks are the means around their 10% and 90% points. Its count includes its share of the bonds, so a formally empty shell has one too.", "Energies are from the Fermi level, and states are counted down to −12 eV, or −17 for In 5s and In 5p. A shell may have gaps between its marks, so its centre is a mean and needn't be a level. Weight in a distant band can pull a mark far out, and the centre too.", "Densities of states are of both spins, and are converged to about 5%, except beside narrow peaks and in dips. Those at the Fermi level are averaged over about 0.1 eV, so beside a steep edge they take in its tail.", "These states are calculated without spin–orbit coupling, which would split In 5p."], "caution": "Some of these results are doubtful; see the notes after them.", "values": {"filled_shells": {"Ag 4d": {"electrons_per_atom": 9.8, "centre_eV": -5.48, "lower_mark_eV": -6.2, "upper_mark_eV": -4.6}, "In 5s": {"electrons_per_atom": 1.4, "centre_eV": -6.06, "lower_mark_eV": -9.0, "upper_mark_eV": -1.4}, "In 5p": {"electrons_per_atom": 2.8, "centre_eV": -3.53, "lower_mark_eV": -7.0, "upper_mark_eV": -0.7}}, "states_at_the_fermi_level_per_eV_per_atom": 0.23, "mean_states_per_eV_per_atom_in_ranges_from_the_fermi_level": {"−1.5 to 0 eV": 0.27, "−0.3 to 0 eV": 0.24, "0 to 0.3 eV": 0.26, "0 to 1.5 eV": 0.32}, "shares_at_the_fermi_level_percent": {"In 5p": 25, "Ag 4d": 7, "In 5s": 7, "the rest": 61}, "states_at_the_fermi_level_per_eV_per_atom_of_its_element": {"Ag 4d": 0.033, "In 5s": 0.092, "In 5p": 0.35}}, "structure": {"cell": {"a": 14.534, "b": 5.816, "c": 5.325, "beta": 93.92}, "sites": [["Mg", "8f", 0.1687, 0.1264, 0.0913], ["Ag", "4e", 0, 0.8826, 0.25], ["Ag", "8f", 0.1683, 0.3712, 0.5852], ["In", "4e", 0, 0.3741, 0.25]], "relaxed_in": "r²SCAN", "starting_structure": "a calculated one from the Alexandria database"}, "ground_state": {"method": "r²SCAN", "program": "our DFT code", "energy_above_hull_meV_per_atom": 62, "magnetic_order": "none"}, "notes_on_the_results": {"notes": ["Within 1.5 eV of the Fermi level the density of states, per eV and atom and averaged over about 0.1 eV, is highest (0.36) at +1.05 eV. Within 1.5 eV of the Fermi level it is lowest (0.22) at −0.05 eV.", "The rest of the states lies in shells that aren't named, such as most elements' outer s, or in no orbital, as between the atoms. At the Fermi level it is so large that the named shells are a poor description. Most metals' empty p shells aren't projected on, so their neighbours' counts and shares take in part of that weight.", "The remaining notes are on the crystal's structure and ground state.", "Another structure of this formula, one built by analogy with a form of Y₃Mg₂In, in space group P-3m1, lies 62 meV per atom below the crystal."]}, "run_times": {"this_property": ["Our DFT code, r²SCAN single point with density of states (12 atoms, 7×7×7 k-mesh, 1,872-point k-mesh for the density of states): 1.8 min on 16 vCPUs (Intel Xeon)."]}}